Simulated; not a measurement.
{"formula": "NaYTe4O10", "space_group": "P4_2/nbc", "property": "relaxed structure and ground state", "method": {"name": "RPBE", "program": "dft", "in_general": "The crystal is relaxed with density functional theory in a plane-wave PAW code, using RPBE, a GGA functional, with spin. DFT starts from a learned potential's guess (PET-MAD or PET-OMat) where that lies near the starting structure, and from the starting structure too where the guess goes far. A few collinear magnetic orders are tried wherever a moment survives, and the relaxation keeps the starting symmetry unless such an order lowers it. All this is at 0 K, for perfectly ordered crystals, without zero-point energy, spin–orbit coupling, a Hubbard U or long-range dispersion forces."}, "structure": {"origin_choice": 2, "cell": {"a": 9.307, "c": 13.825}, "sites": [["Na", "4c", 0.25, 0.25, 0.25], ["Y", "4a", 0.25, 0.25, 0], ["Te", "16k", 0.0285, 0.5549, 0.1195], ["O", "8j", 0.5413, 0.5413, 0.25], ["O", "16k", 0.0277, 0.1245, 0.9465], ["O", "16k", 0.0968, 0.1702, 0.3752]], "relaxed_in": "RPBE", "starting_structure": "a measured one from the Crystallography Open Database", "before_relaxation": {"space_group": "P4_2/nbc", "origin_choice": 2, "cell": {"a": 8.934, "c": 13.485}, "sites": [["Na", "4c", 0.25, 0.25, 0.25], ["Y", "4a", 0.25, 0.25, 0], ["Te", "16k", 0.0348, 0.5557, 0.1218], ["O", "8j", 0.5466, 0.5466, 0.25], ["O", "16k", 0.03, 0.1254, 0.9464], ["O", "16k", 0.0924, 0.1694, 0.3716]]}}, "values": {"volume_Å3_per_atom": 18.71, "density_g_per_cm3": 4.34, "formation_energy_eV_per_atom": -1.42, "band_gap_eV": 3.09, "least_direct_gap_eV": 3.09, "magnetic_order": "none"}, "measured": ["Measured at 298 K: a = 8.934 Å and c = 13.485 Å (Kim et al., Inorganic Chemistry, 2014; COD 4341953). The relaxed volume is 11.3% larger. In the measured cell, the relaxed fractional coordinates put every atom within 0.07 Å of its measured place."], "notes_on_the_results": {"notes": ["Relaxed NaYTe₄O₁₀: space group P4_2/nbc, 64 atoms in the primitive cell, 18.71 Å³ per atom, 4.34 g/cm³", "Neighbours: Na has 6 O (4 at 2.36 and 2 at 2.75 Å). Y has 8 O (4 at 2.36 and 4 at 2.49 Å). Te has 3 O (1 at 1.89, 1 at 1.90 and 1 at 2.02 Å) [TeO₃ trigonal pyramid]. O1 has 2 Te at 2.02 Å (138° apart) and 1 Na at 2.75 Å. O2 has 1 Te at 1.90 Å and 1 Y at 2.49 Å. O3 has 1 Te at 1.89 Å, 1 Y at 2.36 Å and 1 Na at 2.36 Å. The shortest Na–Y distance is 3.46 Å.", "Formation energy: −1.420 eV per atom, from bcc Na (space group Im-3m), hcp Y (space group P6_3/mmc), trigonal Te (space group P3_121) and O₂ molecules.", "Magnetism: no moments survive from a start with parallel spins.", "Band gap (RPBE): 3.09 eV, direct, at Γ. The valence bands are as high at a point near k = (0, 0, 0.22), to within 0.01 eV. Here k is in the reciprocal axes of the conventional cell."]}, "run_times": {"this_calculation": ["The learned potential PET-MAD, first guess at the structure, which DFT may not use (64 atoms): 19 s on 4 vCPUs (AMD EPYC).", "RPBE single point (64 atoms, 8 k-points, spin-polarised): 71 s on 4 vCPUs (AMD EPYC).", "RPBE single point (64 atoms, 36 k-points): 13 s on 16 vCPUs (AMD EPYC).", "RPBE relaxation (64 atoms, 8 k-points, 7 steps): 35 s on 16 vCPUs (AMD EPYC).", "RPBE single point with band energies, 3 runs (64 atoms, 8 k-points): from 24 s (bands at 20 k-points) to 37 s (bands at 46 k-points) on 16 vCPUs (AMD EPYC), summing to 88 s.", "Together these used 42 vCPU-minutes."]}}